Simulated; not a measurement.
{"formula": "CsTlCo2Br8", "space_group": "P-1", "property": "refractive index and optical absorption", "method": {"name": "r²SCAN+U+rVV10 by independent particles, moved to HSE06's gap, without excitons, local fields, phonons or spin–orbit coupling", "program": "dft", "known_error": "We have no test on magnets, and in our tests on 54 other crystals with direct gaps over 1.2 eV, it missed the refractive index measured below the gap by 3% on average."}, "notes": ["In a magnet one shift for all transitions is crude, and those within an ion's own shell, which colour many such crystals, are missing. If p, d or f levels of Tl form a band edge, spin–orbit coupling mixes them, which can brighten a weak or forbidden transition, though not one that parity forbids.", "The onsets share the error of HSE06's gap. In our tests on 44 magnetic insulators of 3d metals, HSE06 missed the measured gap, mostly an edge of absorption, by 0.7 eV on average, and was usually too wide.", "The remaining notes are on the crystal's structure and ground state.", "In our tests on five chlorides and bromides, the gap in r²SCAN with a U was up to 1.5 eV too narrow.", "r²SCAN+U+rVV10 can choose the wrong magnetic order, or give one to a crystal that really has none.", "With a U, an order of the d orbitals can distort a crystal far more than it really does."], "values": {"refractive_index_at_long_wavelengths": 2.14, "electronic_permittivity": 4.6, "refractive_index_at_589_nm": 2.2, "refractive_index_at_589_nm_by_polarisation": {"at 35° from b": 2.05, "at 20° from a": 2.15, "at 52° from c": 2.4}, "birefringence_at_long_wavelengths": 0.056, "birefringence_at_589_nm": 0.35, "abbe_number": null, "onset_of_direct_absorption_at_1_per_μm_eV": 1.71, "onset_above_band_gap_eV": 0.0, "onset_of_direct_absorption_at_10_per_μm_eV": 1.78, "direct_absorption_at_589_nm_per_μm": 12, "efficiency_of_an_ideal_solar_cell_0.5_μm_thick_by_direct_absorption_percent": 28.7}, "structure": {"cell": {"a": 6.858, "b": 6.975, "c": 10.481, "alpha": 71.64, "beta": 70.93, "gamma": 61.22}, "sites": [["Cs", "1a", 0, 0, 0], ["Tl", "1h", 0.5, 0.5, 0.5], ["Co", "2i", 0.2647, 0.2526, 0.23], ["Br", "2i", 0.0457, 0.437, 0.6919], ["Br", "2i", 0.1849, 0.9411, 0.3134], ["Br", "2i", 0.3324, 0.3376, 0.9921], ["Br", "2i", 0.4235, 0.837, 0.6839]], "relaxed_in": "r²SCAN+U+rVV10 (U = 2.3 eV on Co)", "starting_structure": "a calculated one from the Alexandria database"}, "ground_state": {"method": "r²SCAN+U+rVV10", "program": "dft", "energy_above_hull_meV_per_atom": 160, "magnetic_order": "antiferromagnetic"}, "notes_on_the_results": {"notes": ["Every transition is moved up by 0.65 eV, which makes the least direct gap 1.71 eV, as in HSE06. That is also its band gap.", "The transition across r²SCAN+U+rVV10's least direct gap is weak: its Kane energy 2|p|²/m is 0.05 eV, as a mean over polarisations. No transition at that point up to 3.0 eV higher has a mean Kane energy of 1 eV. But absorption is strong just above that gap, so the transition across the least direct gap doesn't describe the edge.", "The polarisations' onsets lie close together: their spread, from where one reaches 1 per μm to where all do, is 0.01 eV.", "Up to 9 eV, the mean ε₂, smoothed by 0.1 eV, has 6 peaks, of which the lowest in energy and the most prominent are 3.6 at 1.9 eV, 3.6 at 2.5 eV, 3.0 at 6.2 eV and 2.9 at 6.9 eV.", "Light of 589 nm lies above the direct gap, so the index there is the real part of a complex one, which we haven't tested and which can change fast with the wavelength. The mean index doesn't rise from 656 nm to 486, where it is 2.42 and 1.99, so it has no Abbe number.", "Sunlight (AM1.5G) offers 22.1 mA/cm² above the band gap of 1.71 eV, of which a film 500 nm thick on a mirror, with no reflection at its front, absorbs 22.0. With only the radiative loss of a perfect absorber with that gap, a film's efficiency would be 28.7%.", "The remaining notes are on the crystal's structure and ground state.", "The crystal's relaxation began in space group R-3 with 12 atoms in the primitive cell, and didn't keep that symmetry."]}, "run_times": {"this_property": ["HSE06 single point with band energies (24 atoms, 12 k-points, bands at 8 k-points, spin-polarised): 79 s on 32 vCPUs (AMD EPYC).", "r²SCAN+U+rVV10 single point with independent-particle optics (24 atoms, 54 k-points, 271 bands, k·p interpolation between the k-points, spin-polarised): 2.1 min on 16 vCPUs (AMD EPYC).", "r²SCAN+U+rVV10 single point with independent-particle optics (24 atoms, 54 k-points, 1 k-point for the optics, 60 empty bands, spin-polarised): 4.9 min on 16 vCPUs (Intel Xeon).", "Together these used 2.6 vCPU-hours."]}}